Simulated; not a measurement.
{"formula": "Ba2SrZn6", "space_group": "P6/mmm", "property": "relaxed structure and formation energy", "method": {"name": "r²SCAN", "program": "dft", "known_error": "On alloys and other crystals with few anions or none in our tests, it missed measured formation enthalpies by 0.05 eV per atom and volumes by 1.5% on average. Its competing phases and elements may have used any of our builds. Put on one zero, their energies agreed within 0.13 meV per atom in nine of ten, but about one magnetic run in fifty ended in another state."}, "notes": ["A learned potential took the relaxation's first steps, and DFT finished it. No distortion of lower symmetry was looked for, except any that an order of spins or orbitals brings, so the crystal may be unstable against one.", "The hull is built from a list of measured and predicted phases of these elements, in the same method. Most of those were relaxed by a learned potential and then loosely by DFT, which in a few left the potential's cell as it was.", "The states at the Fermi level are averaged over about 0.1 eV.", "The formation energy is relative to bcc Ba, fcc Sr (ferromagnetic in r²SCAN, unlike the real metal; the moments lower that metal by about 8 meV per Sr atom) and hcp Zn.", "Our list of phases has no other structure of this formula, so none was compared."], "structure": {"cell": {"a": 7.928, "c": 4.504}, "sites": [["Ba", "2c", "1/3", "2/3", 0], ["Sr", "1a", 0, 0, 0], ["Zn", "6k", 0.3282, 0, 0.5]], "relaxed_in": "r²SCAN", "before_relaxation": {"source": "a calculated one from the Alexandria database", "space_group": "P6/mmm", "cell": {"a": 8.141, "c": 4.348}, "sites": [["Ba", "2c", "1/3", "2/3", 0], ["Sr", "1a", 0, 0, 0], ["Zn", "6k", 0.3278, 0, 0.5]]}}, "values": {"formation_energy_eV_per_atom": -0.211, "energy_above_hull_meV_per_atom": 23, "cohesive_energy_eV_per_atom": 1.84, "band_gap_eV": 0.0, "states_at_fermi_level_per_eV_per_atom": 0.69, "unenhanced_sommerfeld_coefficient_mJ_per_K2_per_mol_of_atoms": 1.64, "density_g_per_cm3": 5.11, "volume_Å3_per_atom": 27.24, "magnetic_order": "none", "dimensions_of_bonding": 3, "is_polar": false, "nearest_neighbours_Å": {"Zn–Zn": 2.6, "Sr–Zn": 3.44, "Ba–Zn": 3.49}, "neighbours": {"Ba": "12 Zn at 3.49 Å", "Sr": "12 Zn at 3.44 Å", "Zn": "3 Zn (2 at 2.60 and 1 at 2.72 Å), 2 Sr at 3.44 Å and 4 Ba at 3.49 Å"}, "lowest_mixture_of_other_formulas": [{"formula": "Ba2Zn3", "space_group": "Immm", "share_of_atoms": 0.476, "formation_energy_eV_per_atom": -0.215, "structure_is_from": "Alexandria"}, {"formula": "SrZn2", "space_group": "Imma", "share_of_atoms": 0.333, "formation_energy_eV_per_atom": -0.246, "structure_is_from": "the Materials Project"}, {"formula": "BaZn5", "space_group": "Cmcm", "share_of_atoms": 0.191, "formation_energy_eV_per_atom": -0.26, "structure_is_from": "the Materials Project"}], "energy_above_that_mixture_meV_per_atom": 23}, "notes_on_the_results": {"notes": ["The relaxed crystal is itself among the listed phases, one from Alexandria.", "No lower state came from starting with parallel spins."]}, "run_times": {"relaxation_and_ground_state": ["The learned potential PET-MAD, first guess at the structure, which DFT may not use (9 atoms): 16 s on 4 vCPUs (Intel Xeon).", "r²SCAN single point, 5 runs (9 atoms): from 9 s (200 k-points, light settings) to 16 s (539 k-points) on 4 vCPUs (AMD EPYC), summing to 65 s.", "r²SCAN relaxation (9 atoms, 200 k-points, 8 steps): 28 s on 4 vCPUs (AMD EPYC).", "r²SCAN relaxation (9 atoms, 539 k-points, 5 steps): 11 s on 16 vCPUs (AMD EPYC).", "r²SCAN single point with band energies (9 atoms, 225 k-points, bands at 116 k-points): 8 s on 16 vCPUs (AMD EPYC).", "Together these used 12 vCPU-minutes."]}}